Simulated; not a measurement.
{"formula": "Sb2Se3", "space_group": "Pnma", "property": "the optical frequencies, with the atoms that move in each", "method": {"name": "lattice dynamics at Γ, starting from the crystal as relaxed in HSEsol", "program": "our DFT code", "run_in": "HSEsol", "as_run": ["Our DFT code calculated the vibrations at Γ by perturbation theory in HSEsol, for the relaxed crystal. The force constants come from a coarser k-mesh than usual, and are corrected by the change that r²SCAN shows between the two."], "in_general": "The harmonic frequencies at the zone centre of the primitive cell are calculated in the ground state's own method and magnetic order, for a metal or an insulator. They leave out the longitudinal shift, anharmonicity and the rest of the zone, so they can't show that a crystal is stable. Against 15 or more crystals' measurements, r²SCAN's and HSE06's highest frequency was typically 2 or 3% off, more if soft. Our DFT code gives the force constants, or VASP the forces on displaced atoms, from which our own scripts take them. The scripts impose the crystal's symmetry and the acoustic sum rule, and find the modes."}, "notes": ["Our DFT code calculated the vibrations at Γ by perturbation theory in HSEsol, for the relaxed crystal. The force constants come from a coarser k-mesh than usual, and are corrected by the change that r²SCAN shows between the two."], "caution": "Some of these results are doubtful; see the notes after them.", "values": {"lowest_optical_vibration_at_Γ_in_cm⁻¹": 19, "highest_vibration_at_Γ_without_the_longitudinal_shift_in_cm⁻¹": 239}, "structure": {"cell": {"a": 11.945, "b": 3.947, "c": 11.514}, "sites": [["Sb", "4c", 0.0324, 0.25, 0.1722], ["Sb", "4c", 0.3547, 0.25, 0.9635], ["Se", "4c", 0.0514, 0.25, 0.6284], ["Se", "4c", 0.2103, 0.25, 0.3079], ["Se", "4c", 0.3711, 0.25, 0.5545]], "relaxed_in": "HSEsol", "starting_structure": "a measured one from the Crystallography Open Database"}, "notes_on_the_results": {"notes": ["Optical vibrations at Γ in cm⁻¹, each with the element that has the largest share of its kinetic energy: 19 (60% Sb), 29 (50% Sb), 35 (54% Sb), 39 (69% Sb), 40 (91% Sb), 41 (90% Sb), 45 (73% Sb), 48 (82% Sb), 49 (79% Sb), 51 (56% Se), 56 (72% Sb), 56 (72% Sb), 58 (51% Sb), 63 (63% Sb), 63 (59% Sb), 70 (54% Sb), 72 (55% Sb), 85 (50% Sb), 86 (62% Se), 89 (69% Se), 91 (54% Se), 91 (58% Se), 91 (69% Se), 98 (70% Se), 99 (69% Se), 102 (54% Sb), 104 (54% Se), 114 (98% Se), 118 (98% Se), 120 (97% Se), 121 (96% Se), 131 (98% Se), 131 (99% Se), 134 (88% Se), 135 (90% Se), 136 (90% Se), 137 (90% Se), 158 (71% Se), 159 (72% Se), 160 (75% Se), 160 (76% Se), 168 (81% Se), 170 (81% Se), 178 (70% Se), 179 (69% Se), 193 (52% Se), 194 (53% Se), 196 (71% Se), 202 (68% Se), 202 (72% Se), 210 (64% Se), 214 (60% Se), 217 (63% Se), 220 (58% Se), 221 (57% Se), 233 (56% Se), 239 (58% Se). In a polar crystal these are the transverse frequencies.", "The lowest frequency is too near zero to tell whether the crystal would distort, since for such a vibration a real one under 20 cm⁻¹ can't be told from an imaginary one.", "Each element's frequency in cm⁻¹, if one of its atoms moved in every primitive cell, all in step, with the other atoms held, as a root mean square over sites and directions: Sb 120 and Se 141. That leaves out the forces between an atom and its own copies, the nearest 3.9 Å away, so an atom that moved alone could be far faster. The root mean square of all the frequencies at Γ, with the three acoustic ones as zero, is 133 cm⁻¹."], "on_the_method": {"caveats": ["The lowest frequency is too near zero to tell whether the crystal would distort, since for such a vibration a real one under 20 cm⁻¹ can't be told from an imaginary one."]}}, "run_times": {"this_calculation": ["Our DFT code, HSEsol DFPT Γ-point phonons with their ground state (20 atoms, 6 k-points): 24 min on 16 vCPUs (AMD EPYC).", "Our DFT code, r²SCAN DFPT Γ-point phonons with their ground state, 2 runs (20 atoms): 2.6 min (6 k-points) and 13 min (40 k-points) on 16 vCPUs (AMD EPYC).", "Together these used 10 vCPU-hours."]}}